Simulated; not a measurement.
{"formula": "Nb3Ir", "space_group": "Pm-3n", "property": "relaxed structure and ground state", "method": {"name": "rev-vdW-DF2", "program": "VASP 6.6.1", "in_general": "The crystal is relaxed with density functional theory in VASP, a plane-wave PAW code, using rev-vdW-DF2, a nonlocal van der Waals functional, with spin. DFT starts from a learned potential's guess (PET-MAD or PET-OMat) where that lies near the starting structure, and from the starting structure too where the guess goes far. A few collinear magnetic orders are tried wherever a moment survives, and the relaxation keeps the starting symmetry unless such an order lowers it. All this is at 0 K, for perfectly ordered crystals, without zero-point energy, spin–orbit coupling or a Hubbard U. VASP gives the energies, forces and stresses, and our own optimiser moves the atoms and the cell, with the stress corrected for the finite cutoff."}, "values": {"volume_Å3_per_atom": 16.98, "density_g_per_cm3": 11.52, "formation_energy_eV_per_atom": -0.425, "band_gap_eV": 0.0, "magnetic_order": "none"}, "structure": {"cell": {"a": 5.14}, "sites": [["Nb", "6c", 0.25, 0, 0.5], ["Ir", "2a", 0, 0, 0]], "relaxed_in": "rev-vdW-DF2", "starting_structure": "a measured one from the Crystallography Open Database", "before_relaxation": {"space_group": "Pm-3n", "cell": {"a": 5.131}, "sites": [["Nb", "6c", 0.25, 0, 0.5], ["Ir", "2a", 0, 0, 0]]}}, "measured": ["Measured at an unlisted temperature: a = 5.131 Å (Geller et al., Journal of the American Chemical Society 77, 1502, 1955; COD 4124664). The relaxed volume is 0.5% larger."], "notes_on_the_results": {"notes": ["Relaxed Nb₃Ir: space group Pm-3n, 8 atoms in the primitive cell, 16.98 Å³ per atom, 11.52 g/cm³", "Neighbours: Nb has 10 Nb (2 at 2.57 and 8 at 3.15 Å) and 4 Ir at 2.87 Å. Ir has 12 Nb at 2.87 Å [icosahedron].", "Formation energy: −0.425 eV per atom, from bcc Nb (space group Im-3m) and fcc Ir (space group Fm-3m).", "Magnetism: no moments. No lower state came from starting with parallel or opposed spins.", "Band gap (rev-vdW-DF2): none, so it is a metal. The density of states at the Fermi level, averaged over about 0.1 eV, is 0.71 per eV per atom."]}, "run_times": {"this_calculation": ["VASP, rev-vdW-DF2 single point, 8 runs (8 atoms): from 38 s (32 k-points, spin-polarised, light settings) to 69 s (500 k-points) on 16 vCPUs, summing to 7.6 min.", "VASP, rev-vdW-DF2 single point (16 atoms, 128 k-points, spin-polarised, light settings): 4.0 min on 32 vCPUs (Intel Xeon).", "The learned potential PET-OMat, finite-difference Hessian to precondition DFT's relaxation (8 atoms): 7 s on 4 vCPUs (Intel Xeon).", "VASP, rev-vdW-DF2 relaxation (8 atoms, 128 k-points, 3 steps): 1.8 min on 16 vCPUs (AMD EPYC).", "VASP, rev-vdW-DF2 single point with band energies (8 atoms, 500 k-points, bands at 44 k-points): 2.0 min on 16 vCPUs (Intel Xeon).", "Together these used 5.2 vCPU-hours."]}}